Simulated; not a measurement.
{"formula": "ZrPd5Al", "space_group": "P4/mmm", "property": "plasma frequency and Fermi velocity", "method": {"name": "r²SCAN", "program": "The DFT code and BoltzTraP2 26.3.1", "known_error": "In our tests on 28 metals, its plasma frequencies missed the measured ones by 13% in the median and were mostly too high, most of all in the magnets Fe and FeSn, at 1.7 and 2.6 times the measured."}, "notes": ["BoltzTraP2 interpolated the bands from 180 irreducible k-points. The sums over the Fermi surface are at 300 K, without spin–orbit coupling. The plasma frequency is Drude's, unscreened. All electrons are taken to have one mean free path λ, which isn't calculated. Correlations that make electrons heavier are left out."], "structure": {"cell": {"a": 4.021, "c": 6.934}, "sites": [["Zr", "1a", 0, 0, 0], ["Pd", "1c", 0.5, 0.5, 0], ["Pd", "4i", 0, 0.5, 0.2855], ["Al", "1d", 0.5, 0.5, 0.5]], "relaxed_in": "r²SCAN", "starting_structure": "a calculated one from the Alexandria database"}, "values": {"plasma_frequency_eV": 4.06, "rms_fermi_velocity_1e5_m_per_s": 7.88, "resistivity_times_mean_free_path_1e-16_ohm_m2": 24.0, "lowest_plasma_frequency_eV": 3.31, "highest_plasma_frequency_eV": 4.39, "resistivity_times_mean_free_path_along_best_axis_1e-16_ohm_m2": 20.7, "resistivity_times_mean_free_path_along_worst_axis_1e-16_ohm_m2": 35.5}, "ground_state": {"method": "r²SCAN", "program": "dft", "energy_above_hull_meV_per_atom": 38, "magnetic_order": "none"}, "notes_on_the_results": {"notes": ["The plasma frequency is 4.39 eV in the ab plane and 3.31 along c, with a root mean square of 4.06. On their own k-mesh, these sums have 0.16 states per eV and atom at the Fermi level.", "The resistivity times λ is 20.7 × 10⁻¹⁶ Ω m² in the ab plane and 35.5 along c, with a harmonic mean of 24.0."]}, "run_times": {"this_property": ["r²SCAN single point with band energies, 2 runs (7 atoms, 384 k-points): 14 s (bands at 75 k-points) and 15 s (bands at 180 k-points) on 4 vCPUs (AMD EPYC).", "r²SCAN single point with band energies (7 atoms, 384 k-points, bands at 320 k-points): 8 s on 16 vCPUs (AMD EPYC).", "BoltzTraP2, band interpolation and Boltzmann transport, 2 runs (7 atoms, 3 bands): 8 s (75 irreducible k-points) and 8 s (180 irreducible k-points) on 4 vCPUs (AMD EPYC).", "Together these used 5.1 vCPU-minutes."]}}